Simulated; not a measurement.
{"formula": "MgSb4Te7", "space_group": "P-3m1", "property": "Seebeck coefficient against doping and temperature", "of": {"carriers": "electrons"}, "method": {"name": "Boltzmann equation at a constant relaxation time, on r²SCAN's bands with spin–orbit coupling and without rVV10", "program": "The DFT code and BoltzTraP2 26.3.1", "known_error": "In our tests on six undoped semimetals at 300 K, it had the wrong sign in four, and missed the measured coefficients by 9 to 177 μV/K. In later tests with the DFT code on ScAs and WSi₂, whose bands overlap by over 1 eV, it had the right signs, and missed their small coefficients by up to 7 μV/K. In our tests on 18 doped crystals with gaps under 1 eV in r²SCAN, it missed 76 measured coefficients by 24 μV/K in the median, and nine in ten by under 100. Our checks add no k-points between the lines that a note describes, so a value can occasionally be off by several times what they show, above all where many bands cross near an edge, as in a supercell. The valence and conduction bands come so close near the Fermi level that the interpolation may not follow them, which our checks wouldn't show. That can put the mean conductivities about 10% off, the first set's mean coefficients about 10% or 10 μV/K, whichever is more, and the other values perhaps further."}, "notes": ["Each mass is that of one parabolic band with as many electrons and the same conductivity or Seebeck coefficient. Those are of the electrons alone, and count the undoped crystal's own among them.", "While one sign of carrier conducts, the coefficient depends on how the relaxation time changes with energy, and not on its length. The second set of values has scattering in proportion to the density of states, which in doped crystals missed measurements by more, nearly always falling short, and sometimes had the wrong sign.", "Doping only moves the Fermi level in the static crystal's bands, which is crude at 10²¹ per cm³. Phonon drag and polarons are left out, and whether the crystal can be so doped or so heated isn't calculated.", "The remaining notes are on the crystal's structure and ground state.", "Without spin–orbit coupling, a narrow gap in r²SCAN+rVV10 of a compound of Sb, Te, Hg or Tl can be too wide as well as too narrow.", "With spin–orbit coupling a gap in r²SCAN+rVV10 is usually too narrow, so it needn't be nearer the real one than the gap without."], "caution": "Some of these results are doubtful; see the notes after them.", "values": {"net_doping_per_cm3": [1e+18, 1e+19, 1e+20, 1e+21], "seebeck_coefficient_microvolt_per_K": {"300 K": [-115, -79, -34, null], "600 K": [-33, -97, -72, null], "900 K": [-12, -51, -123, null]}, "seebeck_coefficient_with_scattering_by_density_of_states_microvolt_per_K": {"300 K": [6, -25, 34, null], "600 K": [-16, -18, 48, null], "900 K": [-19, -14, 33, null]}, "seebeck_coefficient_by_axis_microvolt_per_K": {"a": {"300 K": [-122, -79, -33, null], "600 K": [-42, -100, -67, null], "900 K": [-21, -57, -116, null]}, "c": {"300 K": [null, null, -180, null], "600 K": [250, null, null, null], "900 K": [null, null, null, null]}}, "conductivity_over_relaxation_time_1e18_per_ohm_m_s": {"300 K": [0.38, 1.6, 4.6, null], "600 K": [0.99, 1.4, 4.5, null], "900 K": [1.8, 2.0, 4.3, null]}, "conductivity_over_relaxation_time_by_axis_1e18_per_ohm_m_s": {"a": {"300 K": [0.56, 2.4, 6.9, null], "600 K": [1.4, 2.1, 6.6, null], "900 K": [2.6, 2.8, 6.2, null]}, "c": {"300 K": [null, null, 0.099, null], "600 K": [0.099, null, null, null], "900 K": [null, null, null, null]}}, "undoped_seebeck_coefficient_microvolt_per_K": {"300 K": -22, "600 K": -17, "900 K": -7}, "undoped_seebeck_coefficient_with_scattering_by_density_of_states_microvolt_per_K": {"300 K": 16, "600 K": -16, "900 K": -19}, "undoped_seebeck_coefficient_by_axis_microvolt_per_K": {"a": {"300 K": -33, "600 K": -28, "900 K": -16}, "c": {"300 K": null, "600 K": 252, "900 K": null}}, "undoped_conductivity_over_relaxation_time_1e18_per_ohm_m_s": {"300 K": 0.31, "600 K": 0.97, "900 K": 1.8}, "undoped_conductivity_over_relaxation_time_by_axis_1e18_per_ohm_m_s": {"a": {"300 K": 0.44, "600 K": 1.4, "900 K": 2.6}, "c": {"300 K": null, "600 K": 0.11, "900 K": null}}, "undoped_carriers_of_each_sign_per_cm3": {"300 K": 6.2e+17, "600 K": 4.4e+18, "900 K": 1.5e+19}, "fermi_level_above_the_conduction_band_bottom_eV": {"300 K": [0.01, 0.09, 0.3, null], "600 K": [0.01, 0.07, 0.27, null], "900 K": [0.03, 0.05, 0.22, null]}, "conductivity_mass_in_electron_masses": {"300 K": [0.12, 0.18, 0.61, null], "600 K": [0.21, 0.24, 0.63, null], "900 K": [0.37, 0.39, 0.68, null]}, "seebeck_mass_in_electron_masses": {"300 K": [0.14, 0.13, 0.24, null], "600 K": [0.14, 0.14, 0.27, null], "900 K": [0.2, 0.21, 0.37, null]}, "highest_power_factor_over_relaxation_time_1e10_W_per_m_K2_s": {"300 K": 5.8, "600 K": 19, "900 K": null}, "doping_at_that_power_factor_per_cm3": {"300 K": 5e+20, "600 K": 6e+20, "900 K": null}, "seebeck_coefficient_at_that_power_factor_microvolt_per_K": {"300 K": -69, "600 K": -109, "900 K": null}, "with_a_coefficient_of_at_least_100_microvolt_per_K": {"highest_power_factor_over_relaxation_time_1e10_W_per_m_K2_s": {"300 K": 1.3}, "doping_at_that_power_factor_per_cm3": {"300 K": 4e+18}, "seebeck_coefficient_at_that_power_factor_microvolt_per_K": {"300 K": -119}}, "gap_of_these_bands_eV": 0.0}, "structure": {"cell": {"a": 4.283, "c": 24.042}, "sites": [["Mg", "1a", 0, 0, 0], ["Sb", "2d", "1/3", "2/3", 0.1529], ["Sb", "2d", "1/3", "2/3", 0.4178], ["Te", "1b", 0, 0, 0.5], ["Te", "2c", 0, 0, 0.2222], ["Te", "2d", "1/3", "2/3", 0.6527], ["Te", "2d", "1/3", "2/3", 0.9318]], "relaxed_in": "r²SCAN+rVV10", "starting_structure": "a calculated one, made by putting other elements into a structure from the Materials Project or the Crystallography Open Database and relaxing it with the learned potential PET-OMat"}, "ground_state": {"method": "r²SCAN+rVV10", "program": "dft", "energy_above_hull_meV_per_atom": null, "magnetic_order": "none"}, "notes_on_the_results": {"notes": ["The undoped crystal's own electrons and holes change the coefficient by 10 μV/K or more up to 10¹⁸ per cm³ at 300 K, up to 10¹⁹ at 600 K and up to 10¹⁹ at 900 K, and the second set's often at heavier doping and lower temperature too. Those values hang on the gap, and on giving electrons and holes the same relaxation time. r²SCAN can close a real gap. HSE06 gives these bands a gap of 0.12 eV.", "The bands have next to no gap or overlap, against a gap of 0.45 eV without spin–orbit coupling. A narrow gap or an overlap can change much with the method, and these results with it.", "The sums count the calculated bands' states within 1.2 eV of the band edges, with BoltzTraP2's limit on the Fermi function's argument (fd._FD_XMAX) set to 60. For the second set, our script finds the mean squared velocity at each energy in bins of 0.005 meV, on up to eight randomly shifted k-meshes.", "BoltzTraP2 interpolated the bands from 394 k-points that symmetry leaves distinct, and misses further points near the edges by about 4 meV. The crystal's lattice planes lie up to 24.0 Å apart, so each k-point near a band edge was put on a line of 16 across the zone, at right angles to those planes. As a check, the sums were repeated with lines of half as many, and with a Fourier series that is smoother from one line to the next, and on a coarser mesh of the interpolated bands, each time with other random shifts. That changes the given tables of Seebeck coefficients and conductivities by 5% or less, with a coefficient's size taken as at least 86 μV/K and at most 500. Any that it changes by over 5%, or doesn't give, is null, as is an axis's coefficient wherever its conductivity is. So is any mass or power factor that rests on one, or itself changes by over 10%, or whose best doping isn't settled.", "The undoped values hang on the gap, and the coefficient above all on the assumption that electrons and holes have the same relaxation time. At 300 K the two sets disagree even in its sign, so the bands alone don't settle it.", "A Seebeck coefficient is also null where the Fermi level would lie over 0.5 eV beyond the gap, which wasn't calculated.", "The values without an axis are for grains of all orientations side by side. It can conduct under 5% as well along c as it does at best, so the coefficient there is of little use, and a few carriers of the other sign can set it.", "The highest power factor is sought among the dopings of 10¹⁷ to 10²¹ per cm³ that give the coefficient the carriers' own sign, and leave the Fermi level within 0.5 eV of the gap. At 300 and 600 K it is still rising at one of those limits. At 300 K its coefficient is under 100 μV/K in size, so the carriers' own conduction of heat would leave a poor thermoelectric."]}, "run_times": {"this_property": ["r²SCAN single point, 2 runs (12 atoms): 8 s (27 k-points) and 19 s (144 k-points) on 4 vCPUs (AMD EPYC).", "r²SCAN single point with band energies (12 atoms, 144 k-points, bands at 71 k-points): 14 s on 16 vCPUs (AMD EPYC).", "r²SCAN single point with band energies (12 atoms, 144 k-points, bands at 14 k-points): 18 s on 4 vCPUs (AMD EPYC).", "r²SCAN+SOC single point with band energies, 4 runs (12 atoms, 98 k-points): from 11 s (bands at 10 k-points) to 37 s (bands at 39 k-points) on 16 vCPUs, summing to 92 s.", "r²SCAN+SOC single point with band energies, 2 runs (12 atoms, 98 k-points): 98 s (bands at 172 k-points) and 1.8 min (bands at 171 k-points) on 16 vCPUs (Intel Xeon).", "BoltzTraP2, band interpolation and Boltzmann transport, 4 runs (12 atoms, 12 bands): from 26 s (202 irreducible k-points) to 47 s (394 irreducible k-points) on 4 vCPUs (AMD EPYC), summing to 2.6 min.", "Together these used 96 vCPU-minutes."]}}